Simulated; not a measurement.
{"formula": "CsRbNaBi", "space_group": "P6_3mc", "property": "effective masses", "method": {"name": "r²SCAN+rVV10 without spin–orbit coupling or phonons, as the bare bands' conductivity masses, averaged over each edge's carriers at 300 K", "program": "The DFT code and BoltzTraP2 26.3.1", "known_error": "In our tests on two lead chalcogenides, of whose gaps spin–orbit coupling takes much, masses without it were about four times the measured ones or more."}, "notes": ["A carrier's mass is the harmonic mean over directions.", "The distance to the next band is the least at one k-point, among the states within 0.1 eV of the edge.", "Spin–orbit coupling splits a degenerate valence top, and can make the holes' density-of-states mass lighter.", "The remaining notes are on the crystal's structure and ground state.", "Without spin–orbit coupling, the gap in r²SCAN+rVV10 of a compound of Pb, Bi or Po can be far wider than the real one, as it is in PbTe and Bi₂Te₃.", "With spin–orbit coupling a gap in r²SCAN+rVV10 is usually too narrow, so it needn't be nearer the real one than the gap without."], "caution": "Some of these results are doubtful; see the notes after them.", "values": {"electron_mass_mₑ": 0.13, "electron_masses_by_direction_mₑ": {"in the ab plane": 0.12, "along c": 0.18}, "electron_density_of_states_mass_mₑ": 0.13, "effective_density_of_conduction_states_at_300_K_per_cm3": 1.1e+18, "conduction_bottom_at": "Γ", "distance_to_the_next_conduction_band_eV": 1.56, "hole_mass_mₑ": 2.3, "hole_masses_by_direction_mₑ": {"in the ab plane": 2.4, "along c": 2.2}, "hole_density_of_states_mass_mₑ": 4.5, "effective_density_of_valence_states_at_300_K_per_cm3": 2.4e+20, "valence_top_at": "Γ", "distance_to_the_next_valence_band_eV": 0.0}, "structure": {"cell": {"a": 5.825, "c": 12.158}, "sites": [["Cs", "2b", "1/3", "2/3", 0], ["Rb", "2b", "1/3", "2/3", 0.3278], ["Na", "2a", 0, 0, 0.1707], ["Bi", "2b", "1/3", "2/3", 0.6673]], "relaxed_in": "r²SCAN+rVV10", "starting_structure": "a calculated one from the Open Quantum Materials Database"}, "ground_state": {"method": "r²SCAN+rVV10", "program": "dft", "energy_above_hull_meV_per_atom": 10, "magnetic_order": "none"}, "notes_on_the_results": {"notes": ["Spin–orbit coupling, which is left out, takes much of HSE06's gap, so the real masses may be far from these, and even several times lighter.", "Two bands meet at the valence top, to within 5 meV.", "With spin–orbit coupling HSE06 leaves little or no gap, so the real crystal may be a semimetal without these band edges.", "The remaining notes are on the crystal's structure and ground state.", "Another structure of this formula, one from OQMD in space group P-3m1, lies 6 meV per atom below the crystal."]}, "run_times": {"this_property": ["r²SCAN+rVV10 single point with band energies, 2 runs (8 atoms, 81 k-points): 24 s (bands at 24 k-points) and 24 s (bands at 23 k-points) on 4 vCPUs (Intel Xeon).", "r²SCAN+rVV10 single point with band energies, 4 runs (8 atoms, 81 k-points): from 18 s (bands at 114 k-points) to 32 s (bands at 320 k-points) on 16 vCPUs (Intel Xeon), summing to 1.7 min.", "BoltzTraP2, band interpolation and Boltzmann transport (8 atoms, 6 bands, 253 irreducible k-points): 15 s on 4 vCPUs (AMD EPYC).", "Together these used 32 vCPU-minutes."]}}